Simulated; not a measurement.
{"formula": "MgCu3P2", "space_group": "C2/m", "property": "optical response and colour of a metal", "method": {"name": "r²SCAN", "program": "dft", "known_error": "In our tests on 21 metals, its reflectance near 633 nm missed the measured one by 4 percentage points in the median, but by 19 to 28 in copper, TiN and AuAl₂, and in an earlier test by 38 in VN."}, "notes": ["The spectrum is that of independent particles, without local fields or spin–orbit coupling. The free electrons' damping isn't calculated, but taken as 0.1 eV. The transitions between bands are smeared by 0.1 eV, and their lifetimes, which would smooth peaks and dips, are left out.", "A reflectance is a flat surface's at normal incidence, and the colour is that of its mirror reflection in daylight. They and ε are means over polarisations. The film is free-standing and has that mean ε, and the sunlight is AM1.5G. The sphere is far smaller than the wavelength, and a value for a range is a mean over photon energy.", "r²SCAN puts the filled d bands of Cu too high, so any transitions from them begin too low, in a true metal by some tenths of an eV.", "The lowest plasmon is taken as the first energy at which ε₁ rises through zero with an ε₂ under 2, or under 5 if that zero is sharp. The strongest peak of energy loss can lie far higher. Over 8 eV ε₁ often grazes zero, so the plasmon can be many eV wide, and another zero could have counted. Its energy hasn't been tested against measurement."], "structure": {"cell": {"a": 14.677, "b": 3.8, "c": 6.816, "beta": 116.87}, "sites": [["Mg", "4i", 0.1578, 0, 0.0542], ["Cu", "4i", 0.0531, 0, 0.3796], ["Cu", "4i", 0.317, 0, 0.5745], ["Cu", "4i", 0.3959, 0, 0.3059], ["P", "4i", 0.2028, 0, 0.7143], ["P", "4i", 0.4888, 0, 0.8289]], "relaxed_in": "r²SCAN", "starting_structure": "a calculated one from the Alexandria database"}, "values": {"unscreened_plasma_energy_of_free_electrons_eV": 3.23, "least_unscreened_plasma_energy_over_polarisations_eV": 2.99, "polarisation_of_plasmon_and_onset": "in the direction in which the crystal conducts best", "lowest_plasmon_eV": 17.79, "interband_onset_eV": null, "reflectance_percent": {"450 nm": 43, "550 nm": 42, "633 nm": 41, "650 nm": 41}, "permittivity_at_633_nm": {"ε1": 11, "ε2": 13}, "interband_ε2": {"0.5 eV": 20, "0.75 eV": 12, "1 eV": 12, "1.25 eV": 12, "1.5 eV": 12, "2 eV": 14, "3 eV": 15, "5 eV": 8.9}, "colour_CIELAB": {"L*": 71, "a*": 0, "b*": -1, "C*": 1}, "sunlight_absorbed_by_an_opaque_piece_percent": 56, "daylight_through_a_10_nm_film_percent": 29, "width_of_hyperbolic_range_eV": 0.0, "absorption_of_a_small_sphere_in_water_um2_per_um3": {"400 to 700 nm": 10, "700 to 1350 nm": 6.1}, "mean_interband_ε2_from_800_to_2500_nm": 13}, "ground_state": {"method": "r²SCAN", "program": "dft", "energy_above_hull_meV_per_atom": 77, "magnetic_order": "none"}, "notes_on_the_results": {"notes": ["The free electrons' plasma energy is 3.23 eV (3.6 along b, 3.1 at 23° from a and 3.0 at 50° from c). The plasmon is given for light polarised in the direction in which the crystal conducts best. That polarisation's ε₁ first rises through zero at 1.02 eV, but with an ε₂ of 11 that is too damped to count as a plasmon. The lowest zero that is sharp, or has little loss, is the plasmon at 17.79 eV.", "Up to 8 eV, the mean ε₂ of the transitions between bands has a local peak of 17 at 3.3 eV. For light polarised in the direction in which the crystal conducts best, the ε₂ of the transitions between bands is already over 1 at 0.3 eV, the lowest energy that is looked at, so no onset is given. A clear window, in which it stays under 1 just above the plasmon, is looked for only where the plasmon lies under 5 eV.", "At 633 nm, by axis, ε is 10 + 15i nearly perpendicular to the bc plane, 10 + 10i along b and 12 + 15i at 6° from c. Depending on the polarisation, the reflectance runs from 37 to 48%, a contrast of 11 points.", "The absorption of a small sphere of it in water has no strong, clear peak between 0.5 and 5 eV, but rises to 57 μm² per μm³ by 5 eV. The sphere's plasmon needs ε₁ near −3.5 and a small ε₂.", "From 3.50 eV to 4.48 eV, ε₁ is negative for one polarisation and positive for another, and that is the widest of several such stretches. But to count as hyperbolic it has to be larger in size than ε₂ in both, and no such range is 0.05 eV wide. Within that stretch it comes nearest at 3.92 eV, where ε is −2.2 + 13i at 11° from c and 2.7 + 13i at 38° from a."]}, "run_times": {"this_property": ["r²SCAN single point with independent-particle optics (12 atoms, 384 k-points, 131 bands, k·p interpolation between the k-points): 45 s on 16 vCPUs (AMD EPYC)."]}}